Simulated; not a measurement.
{"formula": "CeZnSiH", "space_group": "P3m1", "property": "band gap", "method": {"name": "HSE06, without phonons or spin–orbit coupling", "program": "dft", "known_error": "We have no test on such magnets, and in our tests on 44 magnetic insulators of 3d metals HSE06 missed the measured gap by 0.7 eV on average."}, "notes": ["The least direct gap is taken within one spin.", "The remaining notes are on the crystal's structure and ground state.", "r²SCAN leaves the 4f electron of trivalent Ce at the Fermi level, which can make an insulator a metal. A partly filled 4f shell has several states in r²SCAN, and a calculation can end in one that is up to 0.1 eV per atom above the lowest.", "r²SCAN can give a metal moments that are too large, or that the real one lacks, and can choose the wrong order."], "caution": "Some of these results are doubtful; see the notes after them.", "values": {"band_gap_eV": 0.14, "gap_type": "indirect", "valence_top_at": "A", "conduction_bottom_at": "K", "least_direct_gap_eV": 0.77, "least_direct_gap_at": "A"}, "structure": {"cell": {"a": 4.181, "c": 4.361}, "sites": [["Ce", "1a", 0, 0, 0], ["Zn", "1b", "1/3", "2/3", 0.4794], ["Si", "1c", "2/3", "1/3", 0.529], ["H", "1b", "1/3", "2/3", 0.0567]], "relaxed_in": "r²SCAN", "starting_structure": "a calculated one, made by putting other elements into a structure from the Materials Project or the Crystallography Open Database and relaxing it with the learned potential PET-OMat"}, "ground_state": {"method": "r²SCAN", "program": "dft", "energy_above_hull_meV_per_atom": 0, "band_gap_eV": 0.0, "magnetic_order": "ferromagnetic"}, "notes_on_the_results": {"notes": ["Both edges belong to the majority spin.", "HSE06's state is the lower of two that were found with the d or f orbitals filled differently, by 4 meV per atom.", "The remaining notes are on the crystal's structure and ground state.", "The ground state's bands, in r²SCAN, touch or overlap only slightly, and that functional can close a real gap."]}, "run_times": {"this_property": ["HSE06 single point with band energies, 5 runs (4 atoms, 288 k-points, spin-polarised): from 3.2 min (bands at 3 k-points) to 17 min (bands at 9 k-points) on 16 vCPUs, summing to 47 min.", "PBEsol+U single point, 2 runs (4 atoms, 48 k-points, spin-polarised): 8 to 9 s each on 4 vCPUs (Intel Xeon).", "PBEsol+U search for the lowest filling of the orbitals (4 atoms, 48 k-points, spin-polarised, light settings): 11 s on 4 vCPUs (Intel Xeon).", "Together these used 13 vCPU-hours."]}}